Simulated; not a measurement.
{"formula": "CuMg2WO6", "space_group": "P1", "property": "relaxed structure and formation energy", "method": {"name": "r²SCAN", "program": "dft", "known_error": "On oxides and halides in our tests, it missed measured formation enthalpies by 0.07 eV per atom and volumes by 1% on average. Its competing phases and elements may have used any of our builds. Put on one zero, their energies agreed within 0.13 meV per atom in nine of ten, but about one magnetic run in fifty ended in another state."}, "notes": ["The values with spin–orbit coupling rest on a further run, with no atom moved and the spins started along c. All the others leave it out.", "The hull is built from a list of measured and predicted phases of these elements, in the same method. Most of those were relaxed by a learned potential and then loosely by DFT, which in a few left the potential's cell as it was.", "In our tests the cohesive energies of 22 transition metals missed by 0.4 eV per atom on average, and a compound carries its elements' errors in proportion.", "A label such as Mg1 counts that element's sites, in the structure's order.", "The formation energy is relative to fcc Cu, hcp Mg, bcc W and O₂ molecules.", "Its gap is called direct or indirect in the zone of the magnetic cell, which is twice as large as the crystal's primitive cell and folds its bands.", "r²SCAN can choose the wrong magnetic order, or give one to a crystal that really has none."], "caution": "Some of these results are doubtful; see the notes after them.", "structure": {"cell": {"a": 5.053, "b": 5.188, "c": 5.618, "alpha": 62.51, "beta": 63.24, "gamma": 61.49}, "sites": [["Cu", "1a", 0, 0, 0], ["Mg", "1a", 0.2397, 0.2397, 0.2452], ["Mg", "1a", 0.735, 0.7505, 0.7409], ["W", "1a", 0.5324, 0.5435, 0.3518], ["O", "1a", 0.1629, 0.8127, 0.5041], ["O", "1a", 0.3431, 0.6315, 0.0491], ["O", "1a", 0.4576, 0.1769, 0.5266], ["O", "1a", 0.6341, 0.9373, 0.0547], ["O", "1a", 0.8005, 0.4804, 0.5192], ["O", "1a", 0.9116, 0.3678, 0.056]], "relaxed_in": "r²SCAN", "before_relaxation": {"source": "a calculated one from the Materials Project", "space_group": "P1", "cell": {"a": 5.126, "b": 5.254, "c": 5.715, "alpha": 62.93, "beta": 63.94, "gamma": 61.41}, "sites": [["Cu", "1a", 0, 0, 0], ["Mg", "1a", 0.2433, 0.2432, 0.2387], ["Mg", "1a", 0.746, 0.7559, 0.7207], ["W", "1a", 0.5421, 0.5524, 0.3296], ["O", "1a", 0.1703, 0.8177, 0.4921], ["O", "1a", 0.351, 0.635, 0.0351], ["O", "1a", 0.4775, 0.1785, 0.5041], ["O", "1a", 0.6352, 0.9437, 0.0406], ["O", "1a", 0.8142, 0.4889, 0.4988], ["O", "1a", 0.9203, 0.3735, 0.0386]]}}, "values": {"formation_energy_eV_per_atom": -2.249, "energy_above_hull_meV_per_atom": 93, "cohesive_energy_eV_per_atom": 5.48, "band_gap_eV": 0.9, "gap_is_direct": false, "least_direct_gap_eV": 0.97, "density_g_per_cm3": 5.93, "volume_Å3_per_atom": 10.97, "magnetic_order": "antiferromagnetic", "kind_of_order_is_decided_in_this_method": true, "net_moment_μB_per_formula_unit": 0.0, "formation_energy_with_spin_orbit_eV_per_atom": -2.244, "band_gap_with_spin_orbit_eV": 0.9, "dimensions_of_bonding": 3, "is_polar": true, "nearest_neighbours_Å": {"W–O": 1.81, "Cu–O": 1.88, "Mg–O": 2.01}, "neighbours": {"Cu": "3 O (1 at 1.88 and 2 at 1.89 Å) [CuO₃, with angles of 113 and 128°]", "Mg1 and Mg2": "6 O at 2.01 to 2.21 Å [MgO₆ octahedron, uneven bonds, angles 75 to 104°]", "W": "6 O at 1.81 to 2.08 Å [WO₆ octahedron, uneven bonds, angles 76 to 104°]", "O1, O3 and O5": "1 W at 1.81 to 1.83 Å and 2 Mg at 2.06 to 2.21 Å", "O2, O4 and O6": "1 Cu at 1.88 to 1.89 Å, 2 Mg at 2.01 to 2.15 Å and 1 W at 2.03 to 2.08 Å"}, "shortest_distances_of_other_pairs_Å": {"Mg–W": 2.91, "Cu–Mg": 3.07, "Cu–W": 3.34, "Mg–Mg": 3.74}, "lowest_mixture_of_other_formulas": [{"formula": "MgWO4", "space_group": "P2/c", "share_of_atoms": 0.6, "formation_energy_eV_per_atom": -2.655, "structure_is_from": "the Materials Project"}, {"formula": "CuO", "space_group": "C2/c", "share_of_atoms": 0.2, "formation_energy_eV_per_atom": -0.771, "structure_is_from": "the Materials Project"}, {"formula": "MgO", "space_group": "Fm-3m", "share_of_atoms": 0.2, "formation_energy_eV_per_atom": -2.973, "structure_is_from": "the Materials Project"}], "energy_above_that_mixture_meV_per_atom": 93}, "notes_on_the_results": {"notes": ["DFT reaches this structure both by itself and after a learned potential has taken the relaxation's first steps. No distortion of lower symmetry was looked for, except any that an order of spins or orbitals brings, so the crystal may be unstable against one.", "Through its 3 O, Cu shares corners with 6 Mg and 3 W. Through its 6 O, Mg1 shares edges with 3 W, and corners with 3 Cu and 6 Mg (Mg–O–Mg 125 to 136°). Through its 6 O, Mg2 shares a face with 1 W, and corners with 3 Cu, 6 Mg (Mg–O–Mg 125 to 136°) and 3 W. Through its 6 O, W shares a face with 1 Mg, edges with 3 Mg, and corners with 3 Cu and 3 Mg.", "Another structure of this formula, one from the Materials Project in space group P2_1/c, lies 3 meV per atom below the crystal, which counts as a tie, and its volume is about 4% smaller.", "Without a U, the gap in r²SCAN of a compound with moments on an open d shell can be several times too narrow."]}, "run_times": {"relaxation_and_ground_state": ["The learned potential PET-MAD, first guess at the structure, which DFT may not use (10 atoms): 13 s on 4 vCPUs (Intel Xeon).", "r²SCAN single point, 3 runs (10 atoms): from 13 s (180 k-points, light settings) to 44 s (100 k-points, spin-polarised) on 4 vCPUs, summing to 89 s.", "r²SCAN single point, 15 runs (spin-polarised): from 7 s (10 atoms, 180 k-points, light settings) to 38 s (20 atoms, 192 k-points) on 16 vCPUs (AMD EPYC), summing to 4.6 min.", "r²SCAN relaxation, 2 runs (10 atoms, spin-polarised, 8 steps): 22 s (100 k-points) and 29 s (180 k-points) on 16 vCPUs (AMD EPYC).", "r²SCAN single point with band energies, 3 runs (20 atoms, spin-polarised): from 20 s (75 k-points, bands at 15 k-points) to 99 s (192 k-points, bands at 305 k-points) on 16 vCPUs (AMD EPYC), summing to 2.5 min.", "r²SCAN+SOC single point with band energies (20 atoms, 75 k-points, bands at 15 k-points): 49 s on 16 vCPUs (AMD EPYC).", "Together these used 2.4 vCPU-hours."]}}